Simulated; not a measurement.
{"formula": "Ti2Ga", "space_group": "P6_3/mmc", "property": "relaxed structure and ground state", "method": {"name": "HSEsol", "program": "dft", "in_general": "The crystal is relaxed with density functional theory in a plane-wave PAW code, using HSEsol, a hybrid of PBEsol with a quarter of exact exchange at short range, with spin. DFT starts from a learned potential's guess (PET-MAD or PET-OMat) where that lies near the starting structure, and from the starting structure too where the guess goes far. A few collinear magnetic orders are tried wherever a moment survives, and the relaxation keeps the starting symmetry unless such an order lowers it. All this is at 0 K, for perfectly ordered crystals, without zero-point energy, spin–orbit coupling, a Hubbard U or long-range dispersion forces. Here r²SCAN relaxes each crystal first and searches its magnetic orders. HSEsol then relaxes it again on a coarser k-mesh, and its energy is corrected to the usual mesh by the change that r²SCAN shows between the two. In HSE06, where we tested it, that leaves an error of about 2 meV per atom in an insulator, and up to 20 in a metal. Where both functionals give a crystal no moments and a gap of over 0.15 eV, and r²SCAN shows that the coarser mesh displaces its structure, that is corrected in the same way.", "caveats": ["In a magnetic alloy or element, HSEsol has several states of the d orbitals, and one of lower symmetry may lie below this one. In our tests in HSE06 one did in four of eight such metals, by 0.04 to 0.21 eV per atom. Opposed spins can themselves lower the symmetry and reach such a state, so the difference between the two orders may be off by as much.", "HSEsol keeps HSE06's screening length, which HSE06's authors chose partly by its agreement with 13 solids' measured band gaps."]}, "notes": ["In a magnetic alloy or element, HSEsol has several states of the d orbitals, and one of lower symmetry may lie below this one. In our tests in HSE06 one did in four of eight such metals, by 0.04 to 0.21 eV per atom. Opposed spins can themselves lower the symmetry and reach such a state, so the difference between the two orders may be off by as much.", "HSEsol began from r²SCAN's result, and ran on a coarser k-mesh. Its energy is corrected to the usual mesh by the change that r²SCAN shows between the two, which in a metal leaves it uncertain by 5 to 20 meV per atom."], "caution": "Some of these results are doubtful; see the notes after them.", "structure": {"cell": {"a": 4.479, "c": 5.426}, "sites": [["Ti", "2a", 0, 0, 0], ["Ti", "2c", "1/3", "2/3", 0.25], ["Ga", "2d", "1/3", "2/3", 0.75]], "relaxed_in": "HSEsol", "starting_structure": "a measured one from the Crystallography Open Database", "before_relaxation": {"space_group": "P6_3/mmc", "cell": {"a": 4.51, "c": 5.5}, "sites": [["Ti", "2a", 0, 0, 0], ["Ti", "2c", "1/3", "2/3", 0.25], ["Ga", "2d", "1/3", "2/3", 0.75]]}}, "values": {"volume_Å3_per_atom": 15.71, "density_g_per_cm3": 5.83, "formation_energy_eV_per_atom": -0.477, "band_gap_eV": 0.0, "magnetic_order": "ferromagnetic", "net_spin_moment_μB_per_formula_unit": 0.83, "largest_atomic_spin_moment_μB": 1.26}, "measured": ["Measured at an unlisted temperature: a = 4.510 Å and c = 5.500 Å (Poroshkovaya Metallurgiya, page 90, 1983; COD 1522382). The relaxed volume is 2.7% smaller."], "notes_on_the_results": {"notes": ["Relaxed Ti₂Ga: space group P6_3/mmc, 6 atoms in the primitive cell, 15.71 Å³ per atom, 5.83 g/cm³", "Neighbours: Ti1 has 8 Ti (2 at 2.71 and 6 at 2.92 Å) and 6 Ga at 2.92 Å. Ti2 has 5 Ga (3 at 2.59 and 2 at 2.71 Å) and 6 Ti at 2.92 Å. Ga has 11 Ti (3 at 2.59, 2 at 2.71 and 6 at 2.92 Å). The shortest Ga–Ga distance is 3.75 Å.", "Formation energy: −0.477 eV per atom, from ω-Ti (space group P6/mmm, ferrimagnetic in the lowest state that our search found in HSEsol, unlike the real metal; HSEsol puts this form 27 meV per atom lower than hcp Ti) and α-Ga (space group Cmce).", "Magnetism: ferromagnetic, with a net moment of 0.83 μB per formula unit (μ₀M = 0.206 T). The moments within atomic spheres, whose radii are about 0.4 of each atom's shortest bond and so grow with it, are Ti1 1.26 and −0.44; Ti2 0.19 μB. The opposed moments on Ti are too small to count in the order's name, and over 0.5 μB they would make it ferrimagnetic. r²SCAN searched the magnetic orders from six collinear starts, and its best with opposed spins was then relaxed in HSEsol too. In HSEsol that lies 72 meV per magnetic atom above parallel spins, give or take 120 on these k-meshes, which is too little to rank them. In r²SCAN itself, the best order with opposed spins lies 36 meV per magnetic atom above parallel spins.", "This order shifts atoms by up to 0.09 Å, which is averaged out in the structure above.", "r²SCAN had relaxed the crystal to 16.12 Å³ per atom.", "Band gap (HSEsol): none, so it is a metal."]}, "run_times": {"this_calculation": ["r²SCAN single point, 19 runs: from 3 s (6 atoms, 448 k-points, light settings) to 46 s (6 atoms, 1,296 k-points, spin-polarised) on 4 vCPUs (AMD EPYC), summing to 3.7 min.", "r²SCAN single point, 7 runs (spin-polarised): from 7 s (12 atoms, 224 k-points, light settings) to 66 s (24 atoms, 252 k-points) on 16 vCPUs, summing to 3.0 min.", "r²SCAN relaxation (6 atoms, 448 k-points, 5 steps): 8 s on 4 vCPUs (AMD EPYC).", "r²SCAN relaxation, 3 runs (spin-polarised): from 8 s (6 atoms, 448 k-points, 6 steps) to 38 s (24 atoms, 96 k-points, 5 steps) on 16 vCPUs (AMD EPYC), summing to 70 s.", "r²SCAN single point, 4 runs (12 atoms, spin-polarised): from 22 s (648 k-points) to 3.5 min (480 k-points) on 16 vCPUs (AMD EPYC), summing to 7.0 min.", "r²SCAN single point (12 atoms, 243 k-points, spin-polarised, light settings): 64 s on 4 vCPUs (AMD EPYC).", "r²SCAN relaxation (12 atoms, 648 k-points, spin-polarised, 4 steps): 65 s on 16 vCPUs (AMD EPYC).", "HSEsol single point, 4 runs (spin-polarised): from 4.0 min (6 atoms, 144 k-points) to 9.0 min (12 atoms, 72 k-points) on 16 vCPUs, summing to 22 min.", "HSEsol relaxation, 2 runs (spin-polarised): 6.1 min (6 atoms, 144 k-points, 6 steps) and 32 min (12 atoms, 72 k-points, 5 steps) on 16 vCPUs (AMD EPYC).", "Together these used 20 vCPU-hours."]}}